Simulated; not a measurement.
{"series": "XPS lines: O on the dangling bonds in a stack of Si₄O₅N₂ on Si(001)", "what_changes": "the site. The atom with the hole differs too, as each member says", "about": "These values are gathered from the members' own records, and the series may have further members that aren't given here. A pair of members is compared in the methods that have both. The methods disagree on it if two put it in opposite orders, each by more than any stated margin, and it's otherwise too close to tell if one is within that margin. Signs are counted likewise. A percentage is null where the mean size is within the margin. Agreement between methods doesn't show that they're right.", "quantities": [{"quantity": "the change that the defect makes in an atom's N 1s binding energy, in eV, with the defect in charge −1", "methods_and_checks": ["XPS binding energies by ΔSCF in VASP 6.6.1, with plane waves to 420 eV and PAW potentials, in the screened hybrid HSE06, the meta-GGA r²SCAN and the GGA PBEsol, each self-consistent. A binding energy is the total energy with one core electron taken from one atom, less the ground state's, with the atoms held. The valence electrons relax about the hole. The hole is spherical and has no spin, and the other core electrons are frozen, so there are no multiplets, spin–orbit splittings, satellites or widths. The structures were relaxed beforehand in our DFT code's HSE06. The runs have the one k-point (¼, ¼, ¼). The electron leaves the cell, and the hole's periodic images are removed by this study's own solution of Komsa and Pasquarello's model, with the layers' calculated optical permittivities. That leaves a lone hole at its nearest interface, with the thick layer on each side going on for ever, and with any layer of under 8.5 Å between them as it is. No layer has free carriers. The defect has the lowest form that a search found near its site, from starts that were built by rule or proposed by learned potentials. It's named as it was built, and its bonds show what it became. Only a few of the added and near atoms have a hole. Most near ones were picked for a bond to an added atom or for the largest change of their potential in our DFT code, so they aren't typical. Each charge has the spin that a search for lower electronic states found in our DFT code, and keeps it with the hole. Of the charges that stayed at the defect, those given are up to three that HSE06 has lowest as the Fermi level crosses the gap of Si, with the one at its top, and the neutral one of a bare O vacancy. None under −4 was tried, and those over +4 only for some impurities and added protons. The defect's own images are removed by that model too, with static permittivities, and its cell is lined up with the clean stack at the far atoms. Each binding energy is calculated as a difference from the same line in a gas, and put on an absolute scale by the measured N 1s at 405.56 eV in NH₃ (as given in Huang, J. Chem. Theory Comput., 20, 7990, 2024). A shift uses no measured value. The valence edge of Si is its bulk's, at the layer's middle in the clean stack, in each functional's own bands, and a crystal's includes spin–orbit coupling. Its distance from this cell's last filled level is our DFT code's, with r²SCAN's for PBEsol. A measurement from the Fermi level is higher by that level's height over the edge. Against measurements, this study's HSE06 values (r²SCAN's at metals) were off on average by 0.32 eV (28.4%) in 55 shifts of atoms at interfaces or defects (with the right sign in 50 of the 51 of 0.3 eV or more), 0.33 eV (12.1%) in 16 shifts between layers (with the right sign in 16 of the 16 of 0.3 eV or more) and 0.42 eV (42% of a typical shift of 1 eV) in 38 lines counted from another element's or from a metal's Fermi level. Our marks are 25% with nine right signs in ten for each of the first two groups, and 0.5 eV for the third. By those, the first misses. Without GeO₂'s values, whose miss led us to change Ge's PAW file, the first group was 0.29 eV (26.6%) off, and the first misses. 49 more measured values have no calculated one. A measured peak's assignment to a bonding is itself often inferred, and some were measured on another shell, as Ga's and Ge's 3d. As a test of the frozen core, HSE06's shifts between gas molecules were set against all-electron ΔSCF in PySCF: N 1s was, on average over 5 shifts, 0.07 eV (2%) off. Each value is one atom's, in one small model, and atoms of one bonding differ by a few tenths of an eV in a glass. The core is frozen but for the hole."], "members": [{"member": "a dangling bond on Si, backed by three Si (a model of the Pb1 centre), with O (built at H122), 0.2 Å into the Si from interface 2: N123, 4.3 Å from the defect's centre, with bonds to three Si", "HSE06": -1.33, "r²SCAN": -1.31, "PBEsol": -1.2}, {"member": "a dangling bond on Si, backed by two N and one O, with O (built at H150), 2.7 Å into the amorphous Si₄O₅N₂ from interface 1: N124, 4.2 Å from the defect's centre, with bonds to three Si", "HSE06": -1.63, "r²SCAN": -1.61, "PBEsol": -1.51}], "agreement": {"margin": 0.1, "all methods": {"on_each_member's_sign": {"agree": 2, "disagree": 0}, "on_each_pair's_order": {"agree": 1, "disagree": 0}}, "r²SCAN against HSE06": {"on_each_member's_sign": {"agree": 2, "disagree": 0}, "on_each_pair's_order": {"agree": 1, "disagree": 0}, "mean_difference": 0.02, "mean_absolute_difference_as_percent_of_the_mean_size": 1.4, "mean_absolute_difference_in_changes_between_members_as_percent_of_their_mean_size": 0.0}, "PBEsol against HSE06": {"on_each_member's_sign": {"agree": 2, "disagree": 0}, "on_each_pair's_order": {"agree": 1, "disagree": 0}, "mean_difference": 0.125, "mean_absolute_difference_as_percent_of_the_mean_size": 8.4, "mean_absolute_difference_in_changes_between_members_as_percent_of_their_mean_size": 3.3}}}, {"quantity": "the added atom's O 1s binding energy from the valence edge of Si, in eV, with the defect in charge −1", "methods_and_checks": ["XPS binding energies by ΔSCF in VASP 6.6.1, with plane waves to 420 eV and PAW potentials, in the screened hybrid HSE06, the meta-GGA r²SCAN and the GGA PBEsol, each self-consistent. A binding energy is the total energy with one core electron taken from one atom, less the ground state's, with the atoms held. The valence electrons relax about the hole. The hole is spherical and has no spin, and the other core electrons are frozen, so there are no multiplets, spin–orbit splittings, satellites or widths. The structures were relaxed beforehand in our DFT code's HSE06. The runs have the one k-point (¼, ¼, ¼). The electron leaves the cell, and the hole's periodic images are removed by this study's own solution of Komsa and Pasquarello's model, with the layers' calculated optical permittivities. That leaves a lone hole at its nearest interface, with the thick layer on each side going on for ever, and with any layer of under 8.5 Å between them as it is. No layer has free carriers. The defect has the lowest form that a search found near its site, from starts that were built by rule or proposed by learned potentials. It's named as it was built, and its bonds show what it became. Only a few of the added and near atoms have a hole. Most near ones were picked for a bond to an added atom or for the largest change of their potential in our DFT code, so they aren't typical. Each charge has the spin that a search for lower electronic states found in our DFT code, and keeps it with the hole. Of the charges that stayed at the defect, those given are up to three that HSE06 has lowest as the Fermi level crosses the gap of Si, with the one at its top, and the neutral one of a bare O vacancy. None under −4 was tried, and those over +4 only for some impurities and added protons. The defect's own images are removed by that model too, with static permittivities, and its cell is lined up with the clean stack at the far atoms. Each binding energy is calculated as a difference from the same line in a gas, and put on an absolute scale by the measured O 1s at 539.9 eV in H₂O (as given in Huang, J. Chem. Theory Comput., 20, 7990, 2024). A shift uses no measured value. The valence edge of Si is its bulk's, at the layer's middle in the clean stack, in each functional's own bands, and a crystal's includes spin–orbit coupling. Its distance from this cell's last filled level is our DFT code's, with r²SCAN's for PBEsol. A measurement from the Fermi level is higher by that level's height over the edge. Against measurements, this study's HSE06 values (r²SCAN's at metals) were off on average by 0.32 eV (28.4%) in 55 shifts of atoms at interfaces or defects (with the right sign in 50 of the 51 of 0.3 eV or more), 0.33 eV (12.1%) in 16 shifts between layers (with the right sign in 16 of the 16 of 0.3 eV or more) and 0.42 eV (42% of a typical shift of 1 eV) in 38 lines counted from another element's or from a metal's Fermi level. Our marks are 25% with nine right signs in ten for each of the first two groups, and 0.5 eV for the third. By those, the first misses. Without GeO₂'s values, whose miss led us to change Ge's PAW file, the first group was 0.29 eV (26.6%) off, and the first misses. 49 more measured values have no calculated one. A measured peak's assignment to a bonding is itself often inferred, and some were measured on another shell, as Ga's and Ge's 3d. Of the shifts in the first two groups, O's 12 were 0.50 eV (32.1%) off. As a test of the frozen core, HSE06's shifts between gas molecules were set against all-electron ΔSCF in PySCF: O 1s was, on average over 15 shifts, 0.02 eV (1%) off. Each value is one atom's, in one small model, and atoms of one bonding differ by a few tenths of an eV in a glass. The core is frozen but for the hole."], "members": [{"member": "a dangling bond on Si, backed by three Si (a model of the Pb1 centre), with O (built at H122), 0.2 Å into the Si from interface 2: O237, added, with bonds to two Si", "HSE06": 528.87, "r²SCAN": 529.23, "PBEsol": 529.57}, {"member": "a dangling bond on Si, backed by two N and one O, with O (built at H150), 2.7 Å into the amorphous Si₄O₅N₂ from interface 1: O237, added, with bonds to two Si", "HSE06": 529.7, "r²SCAN": 530.04, "PBEsol": 530.34}], "agreement": {"margin": 0.1, "all methods": {"on_each_member's_sign": {"agree": 2, "disagree": 0}, "on_each_pair's_order": {"agree": 1, "disagree": 0}}, "r²SCAN against HSE06": {"on_each_member's_sign": {"agree": 2, "disagree": 0}, "on_each_pair's_order": {"agree": 1, "disagree": 0}, "mean_difference": 0.35, "mean_absolute_difference_as_percent_of_the_mean_size": 0.1, "mean_absolute_difference_in_changes_between_members_as_percent_of_their_mean_size": 2.4}, "PBEsol against HSE06": {"on_each_member's_sign": {"agree": 2, "disagree": 0}, "on_each_pair's_order": {"agree": 1, "disagree": 0}, "mean_difference": 0.67, "mean_absolute_difference_as_percent_of_the_mean_size": 0.1, "mean_absolute_difference_in_changes_between_members_as_percent_of_their_mean_size": 7.2}}}, {"quantity": "the change that the defect makes in an atom's Si 2p binding energy, in eV, with the defect in charge −1", "methods_and_checks": ["XPS binding energies by ΔSCF in VASP 6.6.1, with plane waves to 420 eV and PAW potentials, in the screened hybrid HSE06, the meta-GGA r²SCAN and the GGA PBEsol, each self-consistent. A binding energy is the total energy with one core electron taken from one atom, less the ground state's, with the atoms held. The valence electrons relax about the hole. The hole is spherical and has no spin, and the other core electrons are frozen, so there are no multiplets, spin–orbit splittings, satellites or widths. The structures were relaxed beforehand in our DFT code's HSE06. The runs have the one k-point (¼, ¼, ¼). The electron leaves the cell, and the hole's periodic images are removed by this study's own solution of Komsa and Pasquarello's model, with the layers' calculated optical permittivities. That leaves a lone hole at its nearest interface, with the thick layer on each side going on for ever, and with any layer of under 8.5 Å between them as it is. No layer has free carriers. The defect has the lowest form that a search found near its site, from starts that were built by rule or proposed by learned potentials. It's named as it was built, and its bonds show what it became. Only a few of the added and near atoms have a hole. Most near ones were picked for a bond to an added atom or for the largest change of their potential in our DFT code, so they aren't typical. Each charge has the spin that a search for lower electronic states found in our DFT code, and keeps it with the hole. Of the charges that stayed at the defect, those given are up to three that HSE06 has lowest as the Fermi level crosses the gap of Si, with the one at its top, and the neutral one of a bare O vacancy. None under −4 was tried, and those over +4 only for some impurities and added protons. The defect's own images are removed by that model too, with static permittivities, and its cell is lined up with the clean stack at the far atoms. Each binding energy is calculated as a difference from the same line in a gas, and put on an absolute scale by the measured Si 2p at 107.3 eV in SiH₄ (as given in Ozaki, arXiv:1607.05544, 2016). A shift uses no measured value. The valence edge of Si is its bulk's, at the layer's middle in the clean stack, in each functional's own bands, and a crystal's includes spin–orbit coupling. Its distance from this cell's last filled level is our DFT code's, with r²SCAN's for PBEsol. A measurement from the Fermi level is higher by that level's height over the edge. Against measurements, this study's HSE06 values (r²SCAN's at metals) were off on average by 0.32 eV (28.4%) in 55 shifts of atoms at interfaces or defects (with the right sign in 50 of the 51 of 0.3 eV or more), 0.33 eV (12.1%) in 16 shifts between layers (with the right sign in 16 of the 16 of 0.3 eV or more) and 0.42 eV (42% of a typical shift of 1 eV) in 38 lines counted from another element's or from a metal's Fermi level. Our marks are 25% with nine right signs in ten for each of the first two groups, and 0.5 eV for the third. By those, the first misses. Without GeO₂'s values, whose miss led us to change Ge's PAW file, the first group was 0.29 eV (26.6%) off, and the first misses. 49 more measured values have no calculated one. A measured peak's assignment to a bonding is itself often inferred, and some were measured on another shell, as Ga's and Ge's 3d. Of the shifts in the first two groups, Si's 36 were 0.20 eV (10.8%) off. As a test of the frozen core, HSE06's shifts between gas molecules were set against all-electron ΔSCF in PySCF: Si 2p was, on average over 5 shifts, 0.26 eV (12%) too large. Each value is one atom's, in one small model, and atoms of one bonding differ by a few tenths of an eV in a glass. The core is frozen but for the hole."], "members": [{"member": "a dangling bond on Si, backed by three Si (a model of the Pb1 centre), with O (built at H122), 0.2 Å into the Si from interface 2: Si2, bonded to the added O, with bonds to three Si and one O", "HSE06": 0.09, "r²SCAN": 0.1, "PBEsol": 0.11}, {"member": "a dangling bond on Si, backed by two N and one O, with O (built at H150), 2.7 Å into the amorphous Si₄O₅N₂ from interface 1: Si149, bonded to the added O, with bonds to two N and two O", "HSE06": -0.45, "r²SCAN": -0.43, "PBEsol": -0.41}], "agreement": {"margin": 0.1, "all methods": {"on_each_member's_sign": {"agree": 1, "disagree": 0, "too_close_to_tell": 1}, "on_each_pair's_order": {"agree": 1, "disagree": 0}}, "r²SCAN against HSE06": {"on_each_member's_sign": {"agree": 1, "disagree": 0, "too_close_to_tell": 1}, "on_each_pair's_order": {"agree": 1, "disagree": 0}, "mean_difference": 0.015, "mean_absolute_difference_as_percent_of_the_mean_size": 5.6, "mean_absolute_difference_in_changes_between_members_as_percent_of_their_mean_size": 1.9}, "PBEsol against HSE06": {"on_each_member's_sign": {"agree": 1, "disagree": 0, "too_close_to_tell": 1}, "on_each_pair's_order": {"agree": 1, "disagree": 0}, "mean_difference": 0.03, "mean_absolute_difference_as_percent_of_the_mean_size": 11.1, "mean_absolute_difference_in_changes_between_members_as_percent_of_their_mean_size": 3.7}}}]}